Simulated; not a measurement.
{"formula": "RbLaW2O8", "space_group": "C2/m", "property": "refractive index and optical absorption", "method": {"name": "r²SCAN by independent particles, moved to HSE06's gap, without excitons, local fields, phonons or spin–orbit coupling", "program": "dft", "known_error": "In our tests on 54 crystals with direct gaps over 1.2 eV, it missed the refractive index measured below the gap by 3% on average, while Abbe numbers were about a quarter too high, and absorption near the edge was often only half the measured."}, "notes": ["If p, d or f levels of W form a band edge, spin–orbit coupling mixes them, which can brighten a weak or forbidden transition, though not one that parity forbids, and can shrink the spread between polarisations. r²SCAN misplaces the f levels of La, so the transitions from or to them are unreliable.", "The onsets share the error of HSE06's gap. In our tests on 35 oxides of early transition metals to which it gave over 4 eV, HSE06's gap was always wider than the measured one, mostly an edge of absorption, by 1.0 eV on average.", "Coordinates of k are in the reciprocal axes of the conventional cell.", "The remaining notes are on the crystal's structure and ground state.", "In a wide-gap oxide of Ti, V, Nb, Ta, Mo or W, the gap in r²SCAN is typically 0 to 15% below the measured edge of absorption, by our tests."], "structure": {"cell": {"a": 10.39, "b": 10.941, "c": 7.682, "beta": 126.03}, "sites": [["Rb", "4i", 0.1853, 0, 0.5322], ["La", "4g", 0, 0.1973, 0], ["W", "4h", 0, 0.3369, 0.5], ["W", "4i", 0.3024, 0, 0.0672], ["O", "4i", 0.0836, 0, 0.9084], ["O", "4i", 0.4859, 0, 0.6547], ["O", "8j", 0.0438, 0.2389, 0.3571], ["O", "8j", 0.1667, 0.3745, 0.0519], ["O", "8j", 0.2154, 0.3743, 0.7307]], "relaxed_in": "r²SCAN", "starting_structure": "a measured one from the Crystallography Open Database"}, "values": {"refractive_index_at_long_wavelengths": 2.02, "electronic_permittivity": 4.07, "refractive_index_at_589_nm": 2.06, "refractive_index_at_589_nm_by_polarisation": {"nearly perpendicular to the ab plane": 2.06, "along b": 2.06, "at 5° from a": 2.08}, "birefringence_at_long_wavelengths": 0.019, "birefringence_at_589_nm": 0.022, "abbe_number": 31, "onset_of_direct_absorption_at_1_per_μm_eV": 5.28, "onset_above_band_gap_eV": 0.07, "onset_of_direct_absorption_at_10_per_μm_eV": 5.45, "direct_absorption_at_589_nm_per_μm": 0, "efficiency_of_an_ideal_solar_cell_0.5_μm_thick_by_direct_absorption_percent": 0.0}, "ground_state": {"method": "r²SCAN", "program": "dft", "energy_above_hull_meV_per_atom": 0, "magnetic_order": "none"}, "notes_on_the_results": {"notes": ["Every transition is moved up by 1.08 eV, which makes the least direct gap 5.24 eV, as in HSE06. The band gap in HSE06 is 5.22 eV, and without phonons nothing is absorbed between the two.", "The transition across r²SCAN's least direct gap, at a point near k = (0, 0.47, 0), is weak: its Kane energy 2|p|²/m is 0.04 eV, as a mean over polarisations. The first transition at that point whose mean Kane energy is 1 eV or more lies 0.77 eV higher.", "Some polarisation reaches 1 per μm at 5.26 eV, and at 5.39 eV all of them do, a spread of 0.13 eV. The first polarisation lies at 19° from a and the last at 13° from c, 61° apart.", "Up to 12 eV, the mean ε₂, smoothed, has peaks of 7.4 at 6.5 eV and 4.9 at 11.0 eV.", "Spin–orbit coupling, which is left out, narrows the band gap by 0.06 eV, but hardly changes the least direct one."]}, "run_times": {"this_property": ["HSE06 single point with band energies (24 atoms, 16 k-points, bands at 5 k-points): 29 s on 16 vCPUs (AMD EPYC).", "r²SCAN single point with independent-particle optics, 2 runs (24 atoms, 60 k-points): 48 s (1 k-point for the optics, 87 empty bands) and 18 min (119 empty bands) on 4 vCPUs (AMD EPYC).", "Together these used 83 vCPU-minutes."]}}